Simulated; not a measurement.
{"formula": "RbKTe5", "space_group": "Cm", "property": "electric field gradients and quadrupole couplings", "method": {"name": "r²SCAN+rVV10", "program": "dft", "known_error": "In our tests on 74 crystals, 83 quadrupole couplings of various elements lay typically 10% from the measured ones, and within 25% four times in five, though small ones can be far off."}, "notes": ["The gradients are for atoms at rest. Vzz is the tensor's principal value of largest size. A coupling is the size of eQVzz/h, for the isotope's tabulated quadrupole moment Q (Stone, IAEA, INDC(NDS)-0833, 2021). A site's number counts its element's sites in the structure's order.", "Spin–orbit coupling is left out, which can move the gradients at and beside Te. In our tests it moved some heavy elements' by next to nothing, and Bi's in Bi₂Se₃ by over half."], "caution": "Some of these results are doubtful; see the notes after them.", "structure": {"cell": {"a": 11.378, "b": 9.008, "c": 5.764, "beta": 116.82}, "sites": [["Rb", "2a", 0, 0, 0], ["K", "2a", 0.3683, 0, 0.7104], ["Te", "2a", 0.6852, 0, 0.3556], ["Te", "4b", 0.0904, 0.2571, 0.5968], ["Te", "4b", 0.2802, 0.2533, 0.1196]], "relaxed_in": "r²SCAN+rVV10", "starting_structure": "a calculated one from the Open Quantum Materials Database"}, "values": {"sites": {"Rb": {"Vzz_1e21_V_per_m2": -2.07, "asymmetry": 0.42, "isotope": "87Rb", "quadrupole_coupling_size_MHz": 6.68, "highest_NQR_line_MHz": 3.44}, "K": {"Vzz_1e21_V_per_m2": -0.78, "asymmetry": 0.46, "Vzz_axis": "at 38° to its shortest bond (to Te)", "isotope": "39K", "quadrupole_coupling_size_MHz": 1.14, "highest_NQR_line_MHz": 0.589}, "Te1": {"Vzz_1e21_V_per_m2": -91.6, "asymmetry": 0.04}, "Te2": {"Vzz_1e21_V_per_m2": 61.0, "asymmetry": 0.93}, "Te3": {"Vzz_1e21_V_per_m2": 61.7, "asymmetry": 0.95}}}, "ground_state": {"method": "r²SCAN+rVV10", "program": "dft", "energy_above_hull_meV_per_atom": 0, "magnetic_order": "none"}, "notes_on_the_results": {"notes": ["Where the asymmetry is near 1, Vzz's sign and axis say little.", "The remaining notes are on the crystal's structure and ground state.", "In r²SCAN+rVV10, a gap as narrow as this crystal's is often half the real one, or less."]}, "run_times": {"this_property": ["r²SCAN+rVV10 single point with electric field gradients (7 atoms, 175 k-points): 30 s on 4 vCPUs (AMD EPYC)."]}}